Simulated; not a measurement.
{"formula": "Ba3Mo2O6N2", "space_group": "R-3m", "property": "dielectric response", "method": {"name": "r²SCAN perturbation theory, at 0 K", "program": "dft"}, "notes": ["The indices and the reflectance, at normal incidence, hold well below the gap and above the vibrations, and the polarisability is by Clausius and Mossotti's relation. A single permittivity is a mean over directions, and the single index and the reflectance follow from the mean electronic permittivity. The principal indices are listed lowest first, and the birefringence is their spread.", "Tensors have x along a and y in the plane of a and b, and a Born tensor is that of the atom at its site's listed position, with a row for each direction of the field. An element's sites are numbered in the structure's order.", "The listed frequencies are harmonic, at Γ and transverse, with each degenerate set given once, and a negative one is imaginary. Stability away from Γ wasn't calculated.", "The remaining notes are on the crystal's structure and ground state.", "In a wide-gap oxide of Ti, V, Nb, Ta, Mo or W, the gap in r²SCAN is typically 0 to 15% below the measured edge of absorption, by our tests."], "caution": "Some of these results are doubtful; see the notes after them.", "structure": {"cell": {"a": 5.99, "c": 21.422}, "sites": [["Ba", "3a", 0, 0, 0], ["Ba", "6c", 0, 0, 0.2016], ["Mo", "6c", 0, 0, 0.4068], ["O", "18h", 0.167, 0.833, 0.1017], ["N", "6c", 0, 0, 0.3263]], "relaxed_in": "r²SCAN", "starting_structure": "a calculated one from the Materials Project"}, "values": {"static_permittivity": null, "electronic_permittivity": 3.93, "ionic_permittivity": null, "refractive_index": 1.98, "principal_refractive_indices": [1.938, 1.938, 2.07], "birefringence": 0.132, "reflectance_below_the_gap": 0.109, "electronic_polarisability_Å3_per_formula_unit": 26.2, "static_permittivity_tensor": null, "electronic_permittivity_tensor": [[3.76, 0, 0], [0, 3.76, 0], [0, 0, 4.29]], "born_charges_e": [{"site": "Ba1", "mean": 2.69, "tensor": [[2.96, 0, 0], [0, 2.96, 0], [0, 0, 2.13]]}, {"site": "Ba2", "mean": 3.12, "tensor": [[2.72, 0, 0], [0, 2.72, 0], [0, 0, 3.94]]}, {"site": "Mo", "mean": 3.59, "tensor": [[3.44, 0, 0], [0, 3.44, 0], [0, 0, 3.89]]}, {"site": "O", "mean": -2.05, "tensor": [[-2.6, 0.72, 0.67], [0.72, -1.77, -0.38], [0.95, -0.55, -1.77]]}, {"site": "N", "mean": -1.91, "tensor": [[-1.07, 0, 0], [0, -1.07, 0], [0, 0, -3.59]]}], "infrared_active_frequencies_cm-1": [45, 88, 131, 152, 160, 297, 332, 356, 731, 781, 1010], "permittivity_that_each_adds": null, "other_optical_frequencies_cm-1": [-32, 74, 93, 98, 109, 155, 171, 288, 377, 388, 728, 812, 997], "highest_polar_longitudinal_frequency_cm-1": 1051}, "ground_state": {"method": "r²SCAN", "program": "dft", "energy_above_hull_meV_per_atom": 9, "magnetic_order": "none"}, "notes_on_the_results": {"notes": ["The static permittivity is too unsure to count as a result. A vibration at Γ is imaginary, at 32i cm⁻¹, so in r²SCAN the crystal would distort, unless zero-point motion or heat holds it. The ions' response holds only at a minimum. Moving the atoms along the vibration at 32i cm⁻¹ would lower the space group to R-3. As calculated, the static permittivity would be 20.7 in the plane of a and b and 11.0 along c, with a mean of 17.5.", "The lowest optical vibration's kinetic energy is 100% O, and the highest one's 84% N.", "The structure's symmetry forbids piezoelectricity.", "The remaining notes are on the crystal's structure and ground state.", "The crystal lies 9 meV per atom above another structure of this formula, one from our own calculations in space group C2."], "on_the_method": {"known_error": "In our tests against measurements, in r²SCAN, electronic permittivities under 5, in transition metals' compounds, were typically 10% off (4 crystals)."}}, "run_times": {"this_property": ["r²SCAN DFPT Γ-point phonons, permittivity and Born charges with their ground state (13 atoms, 50 k-points, further k-points of its own for the field's response): 20 s on 16 vCPUs (AMD EPYC).", "r²SCAN DFPT Γ-point phonons with their ground state (13 atoms, 196 k-points): 32 s on 16 vCPUs (AMD EPYC).", "Together these used 14 vCPU-minutes."]}}